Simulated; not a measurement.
{"formula": "AmCm3Zr4O14", "space_group": "R-3m", "property": "orbital make-up of the electronic states", "method": {"name": "r²SCAN, with Löwdin's projections of the states", "program": "our DFT code", "known_error": "In our tests on 61 crystals, our DFT code and VASP agreed within 0.05 eV on a centre and 1 point on a share nine times in ten, but another choice of orbitals often changes a share by 10 to 60% of itself, and typically moves a centre by 0.1 eV, or by 0.3 for an early metal's d and 0.7 for a metal's p."}, "notes": ["Our DFT code projects the states on free atoms' orbitals, made orthogonal by Löwdin's method, and our own script averages over energy, so counts and shares are approximate.", "A shell's centre is the mean energy of the middle 80% of its filled states, over all its element's atoms, and its marks are the means around their 10% and 90% points. Its count includes its share of the bonds, so a formally empty shell has one too.", "What a shell has below the lowest energy that is counted, as in the 2s bands of N, O and F, is left out, so its count can be short.", "Energies are from the valence-band top, and states are counted down to −12 eV. A shell may have gaps between its marks, so its centre is a mean and needn't be a level. Weight in a distant band can pull a mark far out, and the centre too.", "In reality the 5f states of Am and Cm are much changed by spin–orbit coupling and by correlation, which are left out, so their figures are only a rough guide.", "The shares of the highest filled and the lowest empty state are means over any states that are degenerate with them. Those within 0.3 eV can differ, since a flatter band nearby can outweigh that state.", "The rest of the states lies in shells that aren't named, such as most elements' outer s, or in no orbital, as between the atoms. Most metals' empty p shells aren't projected on, so their neighbours' counts and shares take in part of that weight.", "The d shells of Am and Cm are wide enough to take in part of the neighbours' states, so their weight in the filled states can be too high.", "The remaining notes are on the crystal's structure and ground state.", "Nearly all the compounds of Am and Cm from which the hull is built are copies of like elements' compounds, so a missing competing phase is likelier than usual.", "A partly filled 5f shell has several states in r²SCAN, and a calculation can end in one that is up to 0.1 eV per atom above the lowest, with another gap and another ranking of the magnetic orders. In our tests against measurement, r²SCAN bound trivalent americium too weakly, by about 0.8 eV for each Am atom, and tetravalent by 0.4. So it can make americium divalent where it really isn't.", "The ground state's moments on americium are the spins alone, without the orbital moments that spin–orbit coupling brings. In trivalent americium, the usual kind, the orbital moment cancels the spin, so americium may really have no moment.", "r²SCAN puts the filled 5f levels of americium too high and the empty ones too low, so the real gap may be much wider than r²SCAN's, as it was by 1.5 to 2 eV in our tests of three dioxides.", "With spin–orbit coupling a gap in r²SCAN is usually too narrow, so it needn't be nearer the real one than the gap without.", "r²SCAN can choose the wrong magnetic order, or give one to a crystal that really has none."], "caution": "The crystal's structure or ground state is in some doubt; see the notes after the results.", "values": {"filled_shells": {"Am 6d": {"electrons_per_atom": 1.1, "centre_eV": -4.49, "lower_mark_eV": -5.6, "upper_mark_eV": -2.8}, "Am 5f": {"electrons_per_atom": 6.3, "centre_eV": -0.65, "lower_mark_eV": -2.3, "upper_mark_eV": -0.1}, "Cm 6d": {"electrons_per_atom": 1.1, "centre_eV": -4.43, "lower_mark_eV": -5.5, "upper_mark_eV": -2.8}, "Cm 5f": {"electrons_per_atom": 7.1, "centre_eV": -2.19, "lower_mark_eV": -3.5, "upper_mark_eV": -1.5}, "Zr 4d": {"electrons_per_atom": 1.7, "centre_eV": -4.82, "lower_mark_eV": -5.7, "upper_mark_eV": -3.2}, "O 2p": {"electrons_per_atom": 4.9, "centre_eV": -3.82, "lower_mark_eV": -5.4, "upper_mark_eV": -2.2}}, "shares_within_0.3_eV_of_the_valence_band_top_percent": {"Am 5f": 88, "O 2p": 8, "Cm 6d": 1, "Cm 5f": 1, "the rest": 1}, "shares_within_0.3_eV_of_the_conduction_band_bottom_percent": {"Am 5f": 84, "O 2p": 11, "Cm 5f": 1, "Cm 6d": 1, "the rest": 3}, "shares_of_the_highest_filled_state_percent": {"Am 5f": 84, "O 2p": 11, "Cm 5f": 2, "Cm 6d": 1, "the rest": 2}, "shares_of_the_lowest_empty_state_percent": {"Am 5f": 85, "O 2p": 9, "Cm 5f": 2, "Cm 6d": 1, "the rest": 3}, "other_spins_edge_below_the_valence_band_top_eV": 1.01, "other_spins_edge_above_the_conduction_band_bottom_eV": 0.93, "top_and_bottom_have_opposite_spins": false}, "structure": {"cell": {"a": 7.549, "c": 18.478}, "sites": [["Am", "3a", 0, 0, 0], ["Cm", "9d", 0.5, 0, 0.5], ["Zr", "3b", 0, 0, 0.5], ["Zr", "9e", 0.5, 0, 0], ["O", "6c", 0, 0, 0.1245], ["O", "18h", 0.14, 0.86, 0.445], ["O", "18h", 0.1399, 0.8601, 0.6954]], "relaxed_in": "r²SCAN", "starting_structure": "a guess, made by putting other elements into another crystal's structure, with its cell estimated from like compounds, by learned potentials and a fit to DFT's volumes"}, "ground_state": {"method": "r²SCAN", "program": "our DFT code", "energy_above_hull_meV_per_atom": 1, "magnetic_order": "ferrimagnetic", "kind_of_order_is_decided_in_this_method": false}, "notes_on_the_results": {"notes": ["The remaining notes are on the crystal's structure and ground state.", "The magnetic order is undecided, since the lowest states are too close to rank with confidence.", "The gap depends on the order: in r²SCAN and on the same k-points, another state, with opposed spins and no net moment, has a gap that is 0.06 eV wider."]}, "run_times": {"this_property": ["Our DFT code, r²SCAN single point with density of states (22 atoms, 5×5×5 k-mesh, 9×9×9 k-mesh for the density of states, spin-polarised): 2.9 min on 16 vCPUs (Intel Xeon)."]}}